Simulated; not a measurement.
{"formula": "AgAu3Zn", "space_group": "P-1", "property": "Bader charges", "method": {"name": "r²SCAN, with Bader's analysis of the density", "program": "our DFT code", "known_error": "In our tests on over 100 crystals, our DFT code's and VASP's mean charges of an element differed by 0.01 e in the median, and by about 0.3 e at most, in perchlorates, where our DFT code's match a calculation with all the electrons."}, "notes": ["Sites are numbered by element in the order of the structure's list, and are given only where an element's atoms differ by 0.05 e or more.", "A Bader charge is not an oxidation state: in a salt it's usually smaller, and in an alloy it also counts how the atoms share the space.", "Our own script averages the atoms' charges, and gives any maximum of the density on a bond between two like atoms of a non-metal or metalloid to those atoms.", "Electrons between the atoms, as in an electride, count as an atom's unless the density has a maximum there.", "The values leave out spin–orbit coupling.", "The remaining notes are on the crystal's structure and ground state.", "The crystal's structure is within 0.1 Å of space group C2/m."], "structure": {"cell": {"a": 2.94, "b": 7.592, "c": 7.859, "alpha": 103.81, "beta": 100.59, "gamma": 90.06}, "sites": [["Ag", "2i", 0.0942, 0.043, 0.1868], ["Au", "2i", 0.3016, 0.156, 0.6032], ["Au", "2i", 0.3084, 0.6488, 0.6164], ["Au", "2i", 0.499, 0.2882, 0.9995], ["Zn", "2i", 0.1111, 0.5595, 0.2221]], "relaxed_in": "r²SCAN", "starting_structure": "a calculated one from the Alexandria database"}, "values": {"mean_charges_e": {"Ag": 0.22, "Au": -0.29, "Zn": 0.66}, "charges_of_unlike_sites_e": {"Au1": -0.25, "Au2": -0.25, "Au3": -0.38}, "mean_basin_volumes_Å3": {"Ag": 15.9, "Au": 18.9, "Zn": 11.0}}, "ground_state": {"method": "r²SCAN", "program": "our DFT code", "energy_above_hull_meV_per_atom": 0, "magnetic_order": "none"}, "run_times": {"this_property": ["Our DFT code, r²SCAN single point with Bader charges (10 atoms, 570 k-points): 28 s on 16 vCPUs (AMD EPYC)."]}}